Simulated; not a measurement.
{"formula": "Cs3As", "space_group": "P6_3cm", "property": "relaxed structure and ground state", "method": {"name": "PBE", "program": "VASP 6.6.1", "in_general": "The crystal is relaxed with density functional theory in VASP, a plane-wave PAW code, using PBE, a GGA functional, with spin. DFT starts from a learned potential's guess (PET-MAD or PET-OMat) where that lies near the starting structure, and from the starting structure too where the guess goes far. A few collinear magnetic orders are tried wherever a moment survives, and the relaxation keeps the starting symmetry unless such an order lowers it. All this is at 0 K, for perfectly ordered crystals, without zero-point energy, spin–orbit coupling, a Hubbard U or long-range dispersion forces. VASP gives the energies, forces and stresses, and our own optimiser moves the atoms and the cell, with the stress corrected for the finite cutoff."}, "values": {"volume_Å3_per_atom": 50.4, "density_g_per_cm3": 3.9, "formation_energy_eV_per_atom": -0.271, "band_gap_eV": 0.0, "magnetic_order": "none"}, "structure": {"cell": {"a": 11.065, "c": 11.408}, "sites": [["Cs", "2a", 0, 0, 0], ["Cs", "4b", "1/3", "2/3", 0.1124], ["Cs", "6c", 0.2875, 0, 0.237], ["Cs", "6c", 0.3734, 0, 0.9021], ["As", "6c", 0.3272, 0, 0.5704]], "relaxed_in": "PBE", "starting_structure": "a measured one from the Crystallography Open Database", "before_relaxation": {"space_group": "P6_3cm", "cell": {"a": 10.783, "c": 11.147}, "sites": [["Cs", "2a", 0, 0, 0], ["Cs", "4b", "1/3", "2/3", 0.1258], ["Cs", "6c", 0.2957, 0, 0.2427], ["Cs", "6c", 0.3669, 0, 0.9112], ["As", "6c", 0.3284, 0, 0.5773]]}}, "measured": ["Measured at an unlisted temperature: a = 10.783 Å and c = 11.147 Å (Hirt and Deiseroth, Zeitschrift für Kristallographie - New Crystal Structures 218, 6, 2003; COD 8100296). The relaxed volume is 7.8% larger. In the measured cell, the relaxed fractional coordinates put every atom within 0.10 Å of its measured place."], "notes_on_the_results": {"notes": ["Relaxed Cs₃As: space group P6_3cm, 24 atoms in the primitive cell, 50.40 Å³ per atom, 3.90 g/cm³", "Neighbours: Cs1 has 3 As at 3.71 Å [CsAs₃, with angles of 115°]. Cs2 has 3 As at 3.75 Å [CsAs₃, with angles of 118°]. Cs3 has 3 As (1 at 3.83 and 2 at 3.91 Å) [CsAs₃, with angles of 106 and 122°; 1 more As at 4.67 Å]. Cs4 has 4 As (1 at 3.82, 1 at 3.83 and 2 at 4.35 Å) and 7 Cs at 3.94 to 4.28 Å [CsAs₄ tetrahedron, uneven bonds, angles 92 to 128°]. As has 10 Cs at 3.71 to 4.35 Å.", "Formation energy: −0.271 eV per atom, from bcc Cs (space group Im-3m) and grey As (space group R-3m).", "Magnetism: no moments survive from a start with parallel spins.", "Band gap (PBE): none, as the valence and conduction bands overlap, by at least 0.07 eV. The density of states at the Fermi level, averaged over about 0.1 eV, is 0.07 per eV per atom."]}, "run_times": {"this_calculation": ["VASP, PBE single point (24 atoms, 2×2×2 k-mesh, spin-polarised, light settings): 2.4 min on 32 vCPUs (AMD EPYC).", "The learned potential PET-OMat, finite-difference Hessian to precondition DFT's relaxation, 2 runs (24 atoms): 9 s each on 4 vCPUs (AMD EPYC).", "VASP, PBE relaxation, 2 runs (24 atoms): 9.2 min (4×4×4 k-mesh, 3 steps) and 9.8 min (3×3×3 k-mesh, 4 steps) on 32 vCPUs (AMD EPYC).", "VASP, PBE single point with band energies (24 atoms, 4×4×4 k-mesh, bands at 99 k-points): 22 min on 32 vCPUs (AMD EPYC).", "Together these used 23 vCPU-hours."]}}